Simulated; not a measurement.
{"formula": "Y4Fe4Ga", "space_group": "C2/m", "property": "plasma frequency and Fermi velocity", "method": {"name": "r²SCAN", "program": "The DFT code and BoltzTraP2 26.3.1", "known_error": "In our tests on 28 metals, its plasma frequencies missed the measured ones by 13% in the median and were mostly too high, most of all in the magnets Fe and FeSn, at 1.7 and 2.6 times the measured."}, "notes": ["BoltzTraP2 interpolated the bands from 2347 irreducible k-points. The sums over the Fermi surface are at 300 K, without spin–orbit coupling, averaged over magnetic domains. The plasma frequency is Drude's, unscreened. All electrons are taken to have one mean free path λ, which isn't calculated. Correlations that make electrons heavier are left out.", "These are the figures of the magnetic order that is given, and can change much with that order.", "The remaining notes are on the crystal's structure and ground state.", "r²SCAN puts the magnetic metals Cr, Fe and Co too low in energy beside many of their compounds, so one that has been made can seem unstable, most of all where that element is among its competing phases.", "r²SCAN can give a metal moments that are too large, or that the real one lacks, and can choose the wrong order."], "caution": "The crystal's structure or ground state is in some doubt; see the notes after the results.", "structure": {"cell": {"a": 10.58, "b": 4.304, "c": 8.607, "beta": 107.63}, "sites": [["Y", "4i", 0.1059, 0, 0.3805], ["Y", "4i", 0.2316, 0, 0.8362], ["Fe", "4i", 0.4059, 0, 0.3845], ["Fe", "4i", 0.4677, 0, 0.1401], ["Ga", "2a", 0, 0, 0]], "relaxed_in": "r²SCAN", "starting_structure": "a guess, made by putting other elements into another crystal's structure, and relaxing or resizing it with learned potentials"}, "values": {"plasma_frequency_eV": 1.58, "rms_fermi_velocity_1e5_m_per_s": 1.71, "resistivity_times_mean_free_path_1e-16_ohm_m2": 36.2, "lowest_plasma_frequency_eV": 1.45, "highest_plasma_frequency_eV": 1.64, "resistivity_times_mean_free_path_along_best_axis_1e-16_ohm_m2": 32.6, "resistivity_times_mean_free_path_along_worst_axis_1e-16_ohm_m2": 40.9}, "ground_state": {"method": "r²SCAN", "program": "dft", "energy_above_hull_meV_per_atom": 165, "magnetic_order": "antiferromagnetic"}, "notes_on_the_results": {"notes": ["The plasma frequency is 1.64 eV along b, 1.64 along a and 1.45 normal to the ab plane, with a root mean square of 1.58. On their own k-mesh, these sums have 0.68 states per eV and atom at the Fermi level.", "The resistivity times λ is 32.6 × 10⁻¹⁶ Ω m² along a, 36.1 along b and 40.9 normal to the ab plane, with a harmonic mean of 36.2.", "The remaining notes are on the crystal's structure and ground state.", "In its magnetic order, a distortion shifts atoms by up to 0.01 Å, which is averaged out in the structure that is given."]}, "run_times": {"this_property": ["r²SCAN single point with band energies, 14 runs (18 atoms, 288 k-points, spin-polarised): from 1.8 min (bands at 122 k-points) to 4.4 min (bands at 391 k-points) on 16 vCPUs (AMD EPYC), summing to 38 min.", "BoltzTraP2, band interpolation and Boltzmann transport, 4 runs (18 atoms): from 3 s (18 bands, 122 irreducible k-points) to 25 s (20 bands, 2,347 irreducible k-points) on 4 vCPUs (AMD EPYC), summing to 39 s.", "Together these used 10 vCPU-hours."]}}